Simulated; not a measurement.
{"formula": "Sr3ZnTa2O9", "space_group": "P-3m1", "property": "relaxed structure and formation energy", "method": {"name": "r²SCAN", "program": "dft", "known_error": "On oxides and halides in our tests, it missed measured formation enthalpies by 0.07 eV per atom and volumes by 1% on average. Its competing phases and elements may have used any of our builds. Put on one zero, their energies agreed within 0.13 meV per atom in nine of ten, but about one magnetic run in fifty ended in another state."}, "notes": ["A learned potential took the relaxation's first steps, and DFT finished it. No distortion of lower symmetry was looked for, except any that an order of spins or orbitals brings, so the crystal may be unstable against one.", "The values with spin–orbit coupling rest on a further run, with no atom moved. All the others leave it out.", "The hull is built from a list of measured and predicted phases of these elements, in the same method. Most of those were relaxed by a learned potential and then loosely by DFT, which in a few left the potential's cell as it was.", "In our tests the cohesive energies of 22 transition metals missed by 0.4 eV per atom on average, and a compound carries its elements' errors in proportion.", "A label such as Sr1 counts that element's sites, in the structure's order.", "The formation energy is relative to fcc Sr (ferromagnetic in r²SCAN, unlike the real metal; the moments lower that metal by about 8 meV per Sr atom), hcp Zn, bcc Ta and O₂ molecules.", "Our list of phases has no other structure of this formula, so none was compared.", "In a wide-gap oxide of Ti, V, Nb, Ta, Mo or W, the gap in r²SCAN is typically 0 to 15% below the measured edge of absorption, by our tests.", "With spin–orbit coupling a gap in r²SCAN is usually too narrow, so it needn't be nearer the real one than the gap without."], "structure": {"cell": {"a": 5.667, "c": 6.979}, "sites": [["Sr", "1a", 0, 0, 0], ["Sr", "2d", "1/3", "2/3", 0.3399], ["Zn", "1b", 0, 0, 0.5], ["Ta", "2d", "1/3", "2/3", 0.8228], ["O", "3e", 0.5, 0, 0], ["O", "6i", 0.1699, 0.8301, 0.6738]], "relaxed_in": "r²SCAN", "before_relaxation": {"source": "a calculated one from the Materials Project", "space_group": "P-3m1", "cell": {"a": 5.725, "c": 7.074}, "sites": [["Sr", "1a", 0, 0, 0], ["Sr", "2d", "1/3", "2/3", 0.3378], ["Zn", "1b", 0, 0, 0.5], ["Ta", "2d", "1/3", "2/3", 0.8235], ["O", "3e", 0.5, 0, 0], ["O", "6i", 0.1696, 0.8304, 0.6768]]}}, "values": {"formation_energy_eV_per_atom": -3.097, "energy_above_hull_meV_per_atom": 0, "cohesive_energy_eV_per_atom": 6.32, "band_gap_eV": 3.89, "gap_is_direct": false, "least_direct_gap_eV": 4.19, "density_g_per_cm3": 7.13, "volume_Å3_per_atom": 12.94, "magnetic_order": "none", "formation_energy_with_spin_orbit_eV_per_atom": -3.095, "band_gap_with_spin_orbit_eV": 3.73, "least_direct_gap_with_spin_orbit_eV": 4.03, "dimensions_of_bonding": 3, "is_polar": false, "nearest_neighbours_Å": {"Ta–O": 1.91, "Zn–O": 2.06, "Sr–O": 2.82}, "neighbours": {"Sr1": "12 O (6 at 2.82 and 6 at 2.83 Å) [SrO₁₂ cuboctahedron]", "Sr2": "12 O (3 at 2.83, 6 at 2.84 and 3 at 2.88 Å) [SrO₁₂ cuboctahedron]", "Zn": "6 O at 2.06 Å [ZnO₆ octahedron]", "Ta": "6 O (3 at 1.91 and 3 at 2.05 Å) [TaO₆ octahedron]", "O1": "2 Ta at 2.05 Å (180° apart) and 4 Sr (2 at 2.83 and 2 at 2.88 Å)", "O2": "1 Ta at 1.91 Å, 1 Zn at 2.06 Å (Ta–O–Zn 177°) and 4 Sr (1 at 2.82, 1 at 2.83 and 2 at 2.84 Å)"}, "shortest_distances_of_other_pairs_Å": {"Sr–Ta": 3.37, "Sr–Zn": 3.46, "Sr–Sr": 3.96, "Zn–Ta": 3.97}, "lowest_mixture_of_other_formulas": [{"formula": "Sr5Ta4O15", "space_group": "P-3c1", "share_of_atoms": 0.533, "formation_energy_eV_per_atom": -3.329, "structure_is_from": "the Materials Project"}, {"formula": "Sr4Ta2O9", "space_group": "P2_1/c", "share_of_atoms": 0.333, "formation_energy_eV_per_atom": -3.276, "structure_is_from": "Alexandria"}, {"formula": "ZnO", "space_group": "P6_3mc", "share_of_atoms": 0.133, "formation_energy_eV_per_atom": -1.636, "structure_is_from": "the Materials Project"}], "energy_above_that_mixture_meV_per_atom": -11}, "notes_on_the_results": {"notes": ["Through its 12 O, Sr1 shares faces with 6 Sr, 2 Zn and 6 Ta, and corners with 12 Sr. Through its 12 O, Sr2 shares faces with 6 Sr, 3 Zn and 5 Ta, and corners with 12 Sr. Through its 6 O, Zn shares faces with 8 Sr, and corners with 6 Ta. Through its 6 O, Ta shares faces with 8 Sr, and corners with 3 Zn and 3 Ta (Ta–O–Ta 180°).", "The relaxed crystal is itself among the listed phases, one from the Materials Project, and the Materials Project or the COD lists a sample in its space group.", "No moments survive from a start with parallel spins.", "The band gap is indirect, from a point near k = (0.33, 0, 0.17) to Γ. The least direct gap lies at a point near k = (0.09, 0, 0.26). Here k is in the reciprocal axes of the conventional cell."]}, "run_times": {"relaxation_and_ground_state": ["r²SCAN single point, 3 runs (15 atoms): from 8 s (36 k-points) to 21 s (4×4×4 k-mesh, spin-polarised) on 4 vCPUs, summing to 41 s.", "r²SCAN relaxation (15 atoms, 4×4×4 k-mesh, 7 steps): 17 s on 4 vCPUs (Intel Xeon).", "r²SCAN single point with band energies, 3 runs (15 atoms, 4×4×4 k-mesh): from 6 s (bands at 18 k-points) to 14 s (bands at 39 k-points) on 4 vCPUs (AMD EPYC), summing to 27 s.", "r²SCAN+SOC single point with band energies, 2 runs (15 atoms, 36 k-points): 10 s (bands at 11 k-points) and 11 s (with a search for the band edges over many further k-points) on 16 vCPUs.", "Together these used 11 vCPU-minutes."]}}